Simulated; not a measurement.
{"formula": "SrAg4As2", "space_group": "R-3m", "property": "Bader charges", "method": {"name": "r²SCAN, with Bader's analysis of the density", "program": "our DFT code", "known_error": "In our tests on over 100 crystals, our DFT code's and VASP's mean charges of an element differed by 0.01 e in the median, and by about 0.3 e at most, in perchlorates, where our DFT code's match a calculation with all the electrons."}, "notes": ["Sites are numbered by element in the order of the structure's list, and are given only where an element's atoms differ by 0.05 e or more.", "A Bader charge is not an oxidation state: in a salt it's usually smaller, and in an alloy it also counts how the atoms share the space.", "Our own script averages the atoms' charges, and gives any maximum of the density on a bond between two like atoms of a non-metal or metalloid to those atoms.", "Electrons between the atoms, as in an electride, count as an atom's unless the density has a maximum there."], "structure": {"cell": {"a": 4.576, "c": 24.315}, "sites": [["Sr", "3a", 0, 0, 0], ["Ag", "6c", 0, 0, 0.1457], ["Ag", "6c", 0, 0, 0.4309], ["As", "6c", 0, 0, 0.2562]], "relaxed_in": "r²SCAN", "starting_structure": "a guess, made by putting other elements into another crystal's structure, and relaxing or resizing it with learned potentials"}, "values": {"mean_charges_e": {"Sr": 1.44, "Ag": 0.05, "As": -0.82}, "charges_of_unlike_sites_e": {"Ag1": 0.11, "Ag2": -0.01}, "mean_basin_volumes_Å3": {"Sr": 19.2, "Ag": 18.9, "As": 26.0}}, "ground_state": {"method": "r²SCAN", "program": "our DFT code", "energy_above_hull_meV_per_atom": 24, "magnetic_order": "none"}, "notes_on_the_results": {"notes": ["The remaining notes are on the crystal's structure and ground state.", "Another structure of this formula, one from Alexandria in space group P4_2/mnm, lies 17 meV per atom below the crystal."]}, "run_times": {"this_property": ["Our DFT code, r²SCAN single point with Bader charges (7 atoms, 722 k-points): 28 s on 4 vCPUs (Intel Xeon)."]}}